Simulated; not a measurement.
{"formula": "Ba4Bi2S", "space_group": "I4/mmm", "property": "effective masses", "method": {"name": "r²SCAN+rVV10 without spin–orbit coupling or phonons, as the bare bands' conductivity masses, averaged over each edge's carriers at 300 K", "program": "The DFT code and BoltzTraP2 26.3.1"}, "notes": ["A carrier's mass is the harmonic mean over directions.", "The distance to the next band is the least at one k-point, among the states within 0.1 eV of the edge.", "Spin–orbit coupling on its heavy atoms can change the masses markedly.", "Coordinates of k are in the reciprocal axes of the conventional cell.", "The remaining notes are on the crystal's structure and ground state.", "The ground state's two gaps alone don't show whether spin–orbit coupling has inverted the bands.", "Without spin–orbit coupling, the gap in r²SCAN+rVV10 of a compound of Pb, Bi or Po can be far wider than the real one, as it is in PbTe and Bi₂Te₃.", "With spin–orbit coupling a gap in r²SCAN+rVV10 is usually too narrow, unless the bands are inverted, so it needn't be nearer the real one than the gap without."], "caution": "Some of these results are doubtful; see the notes after them.", "structure": {"cell": {"a": 5.806, "c": 18.372}, "sites": [["Ba", "4c", 0, 0.5, 0], ["Ba", "4e", 0, 0, 0.1773], ["Bi", "4e", 0, 0, 0.3672], ["S", "2a", 0, 0, 0]], "relaxed_in": "r²SCAN+rVV10", "starting_structure": "a calculated one from the Open Quantum Materials Database"}, "values": {"electron_mass_mₑ": 0.39, "electron_masses_by_direction_mₑ": {"in the ab plane": 0.28, "along c": 1.6}, "electron_density_of_states_mass_mₑ": 0.54, "effective_density_of_conduction_states_at_300_K_per_cm3": 9.8e+18, "conduction_bottom_at": "zone-boundary point k = (0, 0, 1)", "distance_to_the_next_conduction_band_eV": 0.0, "hole_mass_mₑ": 0.65, "hole_masses_by_direction_mₑ": {"in the ab plane": 1.6, "along c": 0.3}, "hole_density_of_states_mass_mₑ": 1.5, "effective_density_of_valence_states_at_300_K_per_cm3": 4.8e+19, "valence_top_at": "near k = (0.06, 0.05, 0)", "distance_to_the_next_valence_band_eV": 0.12}, "ground_state": {"method": "r²SCAN+rVV10", "program": "dft", "energy_above_hull_meV_per_atom": 96, "magnetic_order": "none"}, "notes_on_the_results": {"notes": ["HSE06 puts the conduction bottom at Γ, so the electrons' masses may differ from these.", "HSE06 puts the valence top at Γ, so the holes' masses may differ from these.", "Spin–orbit coupling may invert these bands, which would make these masses false."], "on_the_method": {"known_error": "Spin–orbit coupling takes much of this crystal's gap, so these masses can be far off, which our tests don't cover."}}, "run_times": {"this_property": ["r²SCAN+rVV10 single point with band energies, 2 runs (7 atoms, 72 k-points): 8 s (bands at 1 k-point) and 13 s (bands at 27 k-points) on 4 vCPUs (AMD EPYC).", "r²SCAN+rVV10 single point with band energies, 5 runs (7 atoms, 72 k-points): from 8 s (bands at 180 k-points) to 16 s (bands at 320 k-points) on 16 vCPUs (AMD EPYC), summing to 57 s.", "BoltzTraP2, band interpolation and Boltzmann transport (7 atoms, 6 bands, 479 irreducible k-points): 9 s on 4 vCPUs (AMD EPYC).", "Together these used 17 vCPU-minutes."]}}